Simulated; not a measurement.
{"formula": "KGd(CO3)2", "space_group": "C2/c", "property": "orbital make-up of the electronic states", "method": {"name": "r²SCAN, with Löwdin's projections of the states", "program": "our DFT code", "known_error": "In our tests on 61 crystals, our DFT code and VASP agreed within 0.05 eV on a centre and 1 point on a share nine times in ten, but another choice of orbitals often changes a share by 10 to 60% of itself, and typically moves a centre by 0.1 eV, or by 0.3 for an early metal's d and 0.7 for a metal's p."}, "notes": ["Our DFT code projects the states on free atoms' orbitals, made orthogonal by Löwdin's method, and our own script averages over energy, so counts and shares are approximate.", "A shell's centre is the mean energy of the middle 80% of its filled states, over all its element's atoms, and its marks are the means around their 10% and 90% points. Its count includes its share of the bonds, so a formally empty shell has one too.", "What a shell has below the lowest energy that is counted, as in the 2s bands of N, O and F, is left out, so its count can be short.", "r²SCAN puts Gd's filled 4f states about 3 eV too high, and its empty ones too low.", "Energies are from the valence-band top, and states are counted down to −12 eV, or −17 for K 3p. A shell may have gaps between its marks, so its centre is a mean and needn't be a level. Weight in a distant band can pull a mark far out, and the centre too.", "The shares of the highest filled and the lowest empty state are means over any states that are degenerate with them. Those within 0.3 eV can differ, since a flatter band nearby can outweigh that state.", "The rest of the states lies in shells that aren't named, such as most elements' outer s, or in no orbital, as between the atoms. Most metals' empty p shells aren't projected on, so their neighbours' counts and shares take in part of that weight.", "The d shell of Gd is wide enough to take in part of the neighbours' states, so its weight in the filled states can be too high.", "These states are calculated without spin–orbit coupling, which would split Gd 4f.", "The remaining notes are on the crystal's structure and ground state.", "The gap in r²SCAN is typically 20 to 30% too narrow, by our tests.", "r²SCAN can choose the wrong magnetic order, or give one to a crystal that really has none."], "caution": "The crystal's structure or ground state is in some doubt; see the notes after the results.", "structure": {"cell": {"a": 8.458, "b": 9.683, "c": 6.962, "beta": 110.51}, "sites": [["K", "4e", 0, 0.1261, 0.25], ["Gd", "4e", 0, 0.5967, 0.25], ["C", "8f", 0.233, 0.3777, 0.2598], ["O", "8f", 0.0879, 0.3834, 0.1094], ["O", "8f", 0.173, 0.2277, 0.7151], ["O", "8f", 0.229, 0.0192, 0.6171]], "relaxed_in": "r²SCAN", "starting_structure": "a calculated one from the Materials Project"}, "values": {"filled_shells": {"K 3p": {"electrons_per_atom": 6.0, "centre_eV": -11.41, "lower_mark_eV": -11.5, "upper_mark_eV": -11.3}, "Gd 5d": {"electrons_per_atom": 1.1, "centre_eV": -4.06, "lower_mark_eV": -7.7, "upper_mark_eV": -1.0}, "Gd 4f": {"electrons_per_atom": 7.1, "centre_eV": -2.73, "lower_mark_eV": -2.9, "upper_mark_eV": -2.2}, "C 2p": {"electrons_per_atom": 1.4, "centre_eV": -5.91, "lower_mark_eV": -6.5, "upper_mark_eV": -5.3}, "O 2p": {"electrons_per_atom": 4.7, "centre_eV": -3.07, "lower_mark_eV": -7.0, "upper_mark_eV": -0.7}}, "shares_within_0.3_eV_of_the_valence_band_top_percent": {"O 2p": 96, "Gd 4f": 2, "Gd 5d": 1, "the rest": 1}, "shares_within_0.3_eV_of_the_conduction_band_bottom_percent": {"Gd 4f": 97, "O 2p": 1, "C 2p": 1, "Gd 5d": 1, "the rest": 1}, "shares_of_the_highest_filled_state_percent": {"O 2p": 97, "Gd 5d": 2, "the rest": 1}, "shares_of_the_lowest_empty_state_percent": {"Gd 4f": 96, "C 2p": 2, "O 2p": 1, "the rest": 1}}, "ground_state": {"method": "r²SCAN", "program": "our DFT code", "energy_above_hull_meV_per_atom": 0, "magnetic_order": "antiferromagnetic", "kind_of_order_is_decided_in_this_method": false}, "notes_on_the_results": {"notes": ["The highest energy at which K 3p holds most of the states is −11.33 eV, and the next band begins 2.85 eV above that.", "The remaining notes are on the crystal's structure and ground state.", "The magnetic order is undecided, since the lowest states are too close to rank with confidence."]}, "run_times": {"this_property": ["Our DFT code, r²SCAN single point with density of states (20 atoms, 4×4×4 k-mesh, 9×9×9 k-mesh for the density of states, spin-polarised): 2.0 min on 16 vCPUs (AMD EPYC)."]}}